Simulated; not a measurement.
{"material": "amorphous N₅₂Si₄₈ at 2.627 g/cm³", "family": "covalent amorphous films", "design": {"base": "Si", "second": "N", "second_percent": 52, "third": null, "third_percent": 0, "fourth": null, "fourth_percent": 0, "packing": 89}, "nominal_atomic_percent": {"N": 52.0, "Si": 48.0}, "method": "One cell of this glass, which learned potentials quenched from the melt and DFT then relaxed. One cell's values scatter about the glass's. Springs hindered gas molecules from forming while it was hot, and where there is Si they also hinder any O from bonding to C or H. The density is an input. So fast a quench leaves far more dangling bonds than a real film has, and the composition may really crystallise or unmix. VASP then calculated the cells in r²SCAN+rVV10 at one k-point, without spin. A cell counts as relaxed if no force is over 0.15 eV/Å. A learned potential proposes how the ions follow a strain or a field, and directions in which it slides are pinned. That can leave one cell's modulus a fifth too high. The moduli are Voigt's averages, an upper bound. Neighbours are counted within 0.4 Å of the sum of their covalent radii but not across four-membered rings, and their means are over the atoms other than hydrogen. The mean bond length averages each kind of bond's median, and leaves out bonds to hydrogen. The formation energy is from the elements' crystals and molecules, whose runs had their own cutoff and k-meshes, with no correction. The electrons' responses are plain r²SCAN's. The spectrum is of independent electrons on a finer mesh, with the empty bands raised by HSE06's shift. The index is at 633 nm, from ε∞ in a finite field, with that spectrum's dispersion. A defect's absorption can pull a cell's index below √ε∞.", "check_against_measurements": {"summary": "Against measurements on deposited films, at their measured densities, this method's mean error, and its root-mean-square error in a change, were: Young's modulus 15% high and 31% (9 cases, and 4 with no value); index 31% high and 76% (10 cases, and 7 with no value); dielectric constant κ 4% low and 23% (13 cases, and 1 with no value). Over amorphous materials of all sorts, they were 1% high and 2% for 50 bond lengths, and 1% high and 13% for 53 coordination numbers. The index did no better than predicting no change. No formation energy or thermal conductivity was compared.", "properties": {"Young's modulus": {"bar": "missed, with an error in a change of 31%, against a bar of 22% and 143% for predicting no change", "least_change_taken_as_resolved": "37%"}, "dielectric constant κ": {"bar": "missed, with an error in a change of 23%, against a bar of 15% and 40% for predicting no change", "least_change_taken_as_resolved": "27%"}, "mean bond length": {"bar": "missed, with an error in a change of 2.7% among films, against a bar of 2% and 22% for predicting no change", "least_change_taken_as_resolved": "4%"}, "mean coordination number": {"bar": "missed, with an error in a change of 13% (15% among films), against a bar of 10% and 69% for predicting no change", "least_change_taken_as_resolved": "17%"}}, "failed": {"refractive index": "an error in a change of 76%, against a bar of 3.5% and 18% for predicting no change"}}, "atoms_in_the_cell": {"N": 52, "Si": 48}, "density_g_per_cm3": 2.627, "youngs_modulus_gpa": 192.029, "mean_coordination": 3.44, "mean_bond_length_angstrom": 1.814, "formation_energy_ev_per_atom": -0.869, "pressure_gpa": -4.684, "static_dielectric_constant": 8.867, "refractive_index": 2.261, "bulk_modulus_gpa": 111.367, "shear_modulus_gpa": 79.179, "electronic_dielectric_constant": 4.838, "hse06_gap_between_levels_at_gamma_ev": 1.219, "failures": [], "structure_from_the_learned_potential": {"cubic_cell_side_angstrom": 10.949, "positions_angstrom": {"N": [[5.707, 10.699, 0.779], [0.86, 6.942, 5.088], [3.852, 10.172, 2.671], [6.066, 6.54, 4.941], [10.005, 10.657, 5.58], [1.089, 1.467, 10.67], [3.016, 2.935, 5.915], [10.837, 2.599, 1.916], [9.364, 5.25, 4.316], [9.951, 10.485, 10.847], [2.571, 1.707, 2.24], [5.028, 6.858, 2.691], [10.177, 7.894, 3.444], [9.676, 7.366, 6.308], [7.931, 1.413, 1.575], [4.06, 8.622, 5.029], [6.393, 2.14, 10.352], [3.177, 7.983, 8.381], [0.906, 4.198, 10.639], [0.934, 9.084, 7.191], [4.473, 4.25, 4.067], [6.819, 4.185, 3.4], [7.177, 6.707, 7.659], [5.618, 10.919, 7.176], [1.185, 6.236, 7.455], [5.829, 8.728, 9.058], [0.9, 1.564, 4.471], [5.22, 6.438, 9.766], [1.365, 9.652, 4.048], [3.389, 0.49, 4.783], [9.489, 5.968, 10.76], [3.516, 2.815, 10.801], [4.457, 2.189, 8.21], [3.553, 8.407, 0.327], [9.369, 2.776, 10.496], [2.94, 5.399, 1.157], [10.275, 0.066, 8.482], [1.705, 4.126, 3.479], [5.081, 4.76, 7.229], [1.611, 9.884, 9.741], [2.221, 7.127, 2.785], [5.803, 2.399, 5.647], [10.094, 0.148, 2.791], [0.115, 5.769, 1.709], [7.773, 9.333, 6.864], [9.08, 8.374, 8.997], [0.769, 9.022, 1.415], [3.013, 5.172, 9.264], [7.5, 10.735, 9.327], [5.422, 1.592, 2.983], [1.597, 0.493, 7.018], [1.201, 7.054, 10.227]], "Si": [[9.388, 1.831, 2.549], [4.395, 7.982, 9.633], [3.818, 0.923, 3.16], [5.776, 6.295, 6.624], [3.08, 9.816, 4.23], [4.925, 2.909, 9.763], [8.832, 8.165, 2.289], [2.199, 1.399, 5.685], [10.938, 2.788, 0.17], [0.386, 7.573, 6.677], [1.621, 8.612, 10.913], [5.627, 5.471, 3.651], [1.219, 2.509, 3.016], [3.585, 6.926, 1.72], [0.912, 8.259, 3.074], [1.645, 5.488, 2.401], [7.214, 9.484, 3.481], [8.575, 4.188, 3.316], [2.09, 6.556, 8.82], [6.658, 9.888, 8.062], [4.419, 0.436, 8.391], [4.697, 5.004, 8.955], [8.646, 7.364, 10.381], [7.952, 2.247, 0.084], [2.681, 1.4, 0.502], [2.877, 4.229, 4.76], [6.548, 0.476, 2.168], [4.015, 10.225, 0.967], [8.481, 7.838, 7.367], [2.138, 6.103, 5.914], [3.834, 7.587, 6.519], [4.57, 3.112, 6.755], [0.137, 10.941, 4.193], [10.171, 9.898, 1.467], [0.233, 5.776, 10.94], [6.086, 0.394, 10.164], [9.1, 10.123, 9.396], [0.078, 10.608, 6.999], [9.306, 5.743, 1.674], [5.697, 2.996, 3.978], [6.459, 0.874, 6.017], [8.291, 10.293, 5.483], [6.676, 7.167, 9.261], [2.634, 4.331, 10.732], [0.36, 0.126, 9.923], [10.099, 6.668, 4.706], [2.29, 9.92, 8.079], [5.421, 7.97, 4.093]]}}, "structure_relaxed_by_dft": {"cubic_cell_side_angstrom": 10.949, "positions_angstrom": {"N": [[5.674, 10.73, 0.755], [0.873, 6.996, 5.045], [3.866, 10.164, 2.682], [6.063, 6.563, 4.929], [10.012, 10.654, 5.585], [1.078, 1.455, 10.687], [3.018, 2.947, 5.916], [10.837, 2.593, 1.921], [9.364, 5.208, 4.404], [9.951, 10.44, 10.876], [2.58, 1.703, 2.243], [5.045, 6.874, 2.676], [10.143, 7.885, 3.484], [9.678, 7.361, 6.315], [7.932, 1.419, 1.557], [4.088, 8.629, 5.045], [6.39, 2.159, 10.33], [3.171, 8.024, 8.323], [0.889, 4.208, 10.642], [0.908, 9.085, 7.216], [4.476, 4.265, 4.064], [6.828, 4.202, 3.408], [7.167, 6.699, 7.627], [5.635, 10.931, 7.164], [1.192, 6.246, 7.404], [5.831, 8.72, 9.005], [0.916, 1.561, 4.478], [5.195, 6.446, 9.688], [1.378, 9.652, 4.088], [3.403, 0.498, 4.793], [9.439, 6.013, 10.834], [3.503, 2.813, 10.778], [4.467, 2.186, 8.2], [3.558, 8.422, 0.307], [9.385, 2.747, 10.468], [2.955, 5.397, 1.138], [10.266, 0.042, 8.509], [1.723, 4.114, 3.48], [5.068, 4.768, 7.216], [1.602, 9.878, 9.767], [2.252, 7.101, 2.809], [5.806, 2.415, 5.648], [10.114, 0.157, 2.801], [0.144, 5.741, 1.72], [7.776, 9.318, 6.834], [9.007, 8.362, 8.989], [0.805, 9.0, 1.479], [2.98, 5.187, 9.236], [7.497, 10.748, 9.307], [5.439, 1.584, 2.998], [1.609, 0.472, 7.013], [1.177, 7.068, 10.216]], "Si": [[9.387, 1.818, 2.584], [4.408, 7.993, 9.583], [3.829, 0.923, 3.168], [5.811, 6.294, 6.617], [3.085, 9.822, 4.245], [4.917, 2.916, 9.755], [8.869, 8.106, 2.193], [2.202, 1.403, 5.688], [10.932, 2.791, 0.174], [0.373, 7.594, 6.662], [1.595, 8.61, 0.004], [5.642, 5.485, 3.642], [1.217, 2.502, 3.02], [3.595, 6.92, 1.715], [0.904, 8.192, 3.204], [1.662, 5.477, 2.391], [7.283, 9.458, 3.404], [8.598, 4.208, 3.317], [2.048, 6.57, 8.804], [6.677, 9.873, 8.038], [4.407, 0.432, 8.355], [4.655, 5.015, 8.931], [8.524, 7.482, 10.548], [7.957, 2.27, 0.074], [2.664, 1.402, 0.507], [2.885, 4.237, 4.755], [6.559, 0.468, 2.151], [4.004, 10.194, 0.974], [8.483, 7.823, 7.384], [2.143, 6.135, 5.88], [3.862, 7.582, 6.499], [4.577, 3.118, 6.745], [0.149, 10.938, 4.199], [10.178, 9.849, 1.514], [0.178, 5.793, 10.942], [6.108, 0.409, 10.148], [9.086, 10.074, 9.43], [0.061, 10.62, 7.019], [9.327, 5.753, 1.694], [5.71, 3.013, 3.971], [6.463, 0.891, 6.002], [8.304, 10.248, 5.447], [6.716, 7.139, 9.268], [2.613, 4.345, 10.713], [0.334, 0.112, 9.951], [10.06, 6.657, 4.717], [2.26, 9.868, 8.109], [5.463, 8.001, 4.062]]}}, "run_times": ["melt and quenches on learned NEPs in LAMMPS, and an anneal on PET-MAD-S 1.6, 6 runs (100 atoms): 4,340 to 5,564 s each on 4 vCPUs (AMD EPYC).", "r²SCAN+rVV10 relaxation in VASP, 6 runs (100 atoms): 326 to 2,060 s each on 16 vCPUs (AMD EPYC, Intel Xeon).", "r²SCAN response to a field in VASP, 4 runs (100 atoms): 1,260 to 2,058 s each on 16 vCPUs (AMD EPYC, Intel Xeon).", "r²SCAN response to a field in VASP (again, by damped steps, as the Born charges had missed their sum rule), 3 runs (100 atoms): 4,617 to 8,484 s each on 16 vCPUs (AMD EPYC).", "r²SCAN+rVV10 force constants in VASP, 4 runs (100 atoms): 563 to 884 s each on 16 vCPUs (AMD EPYC, Intel Xeon).", "r²SCAN+rVV10 elastic constants in VASP, 6 runs (100 atoms): 1,132 to 1,371 s each on 16 vCPUs (AMD EPYC).", "HSE06 levels in VASP, 4 runs (100 atoms): 91 to 135 s each on 16 vCPUs (AMD EPYC).", "r²SCAN optical spectrum in VASP, 4 runs (100 atoms): 385 to 462 s each on 16 vCPUs (AMD EPYC)."]}